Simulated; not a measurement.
{"formula": "Na2Se", "space_group": "Fm-3m", "property": "relaxed structure and ground state", "method": {"name": "r²SCAN-L", "program": "VASP 6.6.1", "in_general": "The crystal is relaxed with density functional theory in VASP, a plane-wave PAW code, using r²SCAN-L, a meta-GGA functional that takes the density's Laplacian in place of the orbitals' kinetic energy, with spin. DFT starts from a learned potential's guess (PET-MAD or PET-OMat) where that lies near the starting structure, and from the starting structure too where the guess goes far. A few collinear magnetic orders are tried wherever a moment survives, and the relaxation keeps the starting symmetry unless such an order lowers it. All this is at 0 K, for perfectly ordered crystals, without zero-point energy, spin–orbit coupling, a Hubbard U or long-range dispersion forces. VASP gives the energies, forces and stresses, and our own optimiser moves the atoms and the cell, with the stress corrected for the finite cutoff. With moments it converges badly in VASP at these settings. In our tests on 16 small magnets a tenth of its runs failed, and only four crystals had a result after four or more hours on 16 CPUs. Four elements that it doesn't take here converged in it to energies that seem too low by over 0.1 eV per atom, and a compound could do the same.", "caveats": ["In our tests this functional took one or more elements, which it isn't run on, to energies that seem too low by over 0.1 eV per atom. A compound could do the same."]}, "values": {"volume_Å3_per_atom": 25.49, "density_g_per_cm3": 2.71, "formation_energy_eV_per_atom": -1.218, "band_gap_eV": 2.53, "least_direct_gap_eV": 2.53, "magnetic_order": "none"}, "structure": {"cell": {"a": 6.738}, "sites": [["Na", "8c", 0.25, 0.25, 0.25], ["Se", "4a", 0, 0, 0]], "relaxed_in": "r²SCAN-L", "starting_structure": "a measured one from the Crystallography Open Database", "before_relaxation": {"space_group": "Fm-3m", "cell": {"a": 6.809}, "sites": [["Na", "8c", 0.25, 0.25, 0.25], ["Se", "4a", 0, 0, 0]]}}, "measured": ["Measured at an unlisted temperature: a = 6.809 Å (Zintl et al., Zeitschrift für Elektrochemie und angewandte physikalische Chemie 40, 588, 1934; COD 1011378). Cells that old were often given in kX units, and so may be 0.2% too short. The relaxed volume is 3.1% smaller."], "notes_on_the_results": {"notes": ["Relaxed Na₂Se: space group Fm-3m, 3 atoms in the primitive cell, 25.49 Å³ per atom, 2.71 g/cm³", "Neighbours: Na has 4 Se at 2.92 Å [NaSe₄ tetrahedron]. Se has 8 Na at 2.92 Å [SeNa₈ cube]. The shortest Na–Na distance is 3.37 Å.", "Formation energy: −1.218 eV per atom, from bcc Na (space group Im-3m) and trigonal Se (space group P3_121).", "Magnetism: no moments survive from a start with parallel spins.", "Band gap (r²SCAN-L): 2.53 eV, direct, at Γ."]}, "run_times": {"this_calculation": ["VASP, r²SCAN-L single point, 2 runs (3 atoms): 65 s (7×7×7 k-mesh) and 4.5 min (4×4×4 k-mesh, spin-polarised, light settings) on 4 vCPUs (AMD EPYC).", "The learned potential PET-OMat, finite-difference Hessian to precondition DFT's relaxation (3 atoms): 7 s on 4 vCPUs (AMD EPYC).", "VASP, r²SCAN-L relaxation (3 atoms, 4×4×4 k-mesh, 3 steps): 8.4 min on 4 vCPUs (AMD EPYC).", "VASP, r²SCAN-L single point with band energies (3 atoms, 5×5×5 k-mesh, bands at 56 k-points): 98 s on 4 vCPUs (AMD EPYC).", "Together these used 63 vCPU-minutes."]}}